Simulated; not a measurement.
{"formula": "Na2FeCl2F4", "space_group": "C2/m", "property": "band gap", "method": {"name": "HSE06, without phonons or spin–orbit coupling", "program": "dft", "known_error": "In our tests on 44 magnetic insulators of 3d metals, HSE06 missed the measured gap, mostly an edge of absorption, by 0.7 eV on average, and was usually too wide."}, "notes": ["Whether the gap is direct is judged in the zone of the magnetic cell, which is twice as large as the crystal's primitive cell and folds its bands.", "The remaining notes are on the crystal's structure and ground state.", "r²SCAN+U can choose the wrong magnetic order, or give one to a crystal that really has none."], "structure": {"cell": {"a": 6.109, "b": 9.441, "c": 5.289, "beta": 107.73}, "sites": [["Na", "4g", 0, 0.2845, 0], ["Fe", "2c", 0, 0, 0.5], ["Cl", "4i", 0.3217, 0, 0.2938], ["F", "8j", 0.1484, 0.1425, 0.7481]], "relaxed_in": "r²SCAN+U (U = 2.5 eV on Fe)", "starting_structure": "a calculated one, made by putting other elements into a structure from the Materials Project or the Crystallography Open Database and relaxing it with the learned potential PET-OMat"}, "values": {"band_gap_eV": 2.41, "gap_type": "direct", "least_direct_gap_eV": 2.41, "sizes_of_the_largest_moments_within_atomic_spheres_μB": {"Fe": 4.04, "Cl": 0.47, "F": 0.11}}, "ground_state": {"method": "r²SCAN+U", "program": "dft", "energy_above_hull_meV_per_atom": 123, "band_gap_eV": 1.4, "magnetic_order": "antiferromagnetic"}, "run_times": {"this_property": ["HSE06 single point with band energies (18 atoms, 30 k-points, bands at 4 k-points, spin-polarised): 56 s on 16 vCPUs (Intel Xeon)."]}}